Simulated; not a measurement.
{"formula": "V12PdGe3", "space_group": "Pmmm", "property": "electric field gradients and quadrupole couplings", "method": {"name": "r²SCAN", "program": "our DFT code", "known_error": "In our tests on 74 crystals, none a known magnet or with a U, 83 quadrupole couplings lay typically 10% from the measured ones, but small ones can be far off, and in four salts with nearly degenerate d orbitals Fe's Mössbauer splittings were mostly 1.6 to 3 times too large."}, "notes": ["The gradients are for atoms at rest. Vzz is the tensor's principal value of largest size. A coupling is the size of eQVzz/h, for the isotope's tabulated quadrupole moment Q (Stone, IAEA, INDC(NDS)-0833, 2021). A site's number counts its element's sites in the structure's order.", "The gradient at Pd is what is left of large parts that cancel. In our repeats of gradients over 0.3 × 10²¹ V/m² that passed our other checks, our DFT code's and VASP's sizes differed by over a quarter at 3 of 36 sites of Pd and 12 of 55 of Pt.", "The gradients are those of the magnetic state, whose order, uneven filling of the orbitals or slight distortion can give a site a gradient or an asymmetry that the structure's symmetry forbids. Where it makes a site's atoms differ, the largest is given. An NQR line leaves out the hyperfine field of that order, which would split it."], "caution": "Some of these results are doubtful; see the notes after them.", "values": {"sites": {"V1": {"Vzz_1e21_V_per_m2": 2.1, "asymmetry": 0.65, "Vzz_axis": "along c", "isotope": "51V", "quadrupole_coupling_size_MHz": 2.64, "highest_NQR_line_MHz": 0.541}, "V2": {"Vzz_1e21_V_per_m2": -0.96, "asymmetry": 0.89, "Vzz_axis": "along c", "isotope": "51V", "quadrupole_coupling_size_MHz": 1.2, "highest_NQR_line_MHz": 0.236}, "V3": {"Vzz_1e21_V_per_m2": 3.03, "asymmetry": 0.87, "Vzz_axis": "along c (towards a neighbouring V)", "isotope": "51V", "quadrupole_coupling_size_MHz": 3.81, "highest_NQR_line_MHz": 0.751}, "V4": {"Vzz_1e21_V_per_m2": -0.57, "asymmetry": 0.84, "Vzz_axis": "along b", "isotope": "51V", "quadrupole_coupling_size_MHz": 0.716, "highest_NQR_line_MHz": 0.142}, "V5": {"Vzz_1e21_V_per_m2": -0.82, "asymmetry": 0.49, "Vzz_axis": "at 83° to its shortest bond (to V)", "isotope": "51V", "quadrupole_coupling_size_MHz": 1.03, "highest_NQR_line_MHz": 0.215}, "Pd": {"Vzz_1e21_V_per_m2": 2.76, "asymmetry": 0.96, "isotope": "105Pd", "quadrupole_coupling_size_MHz": 44.0, "highest_NQR_line_MHz": 11.7}, "Ge1": {"Vzz_1e21_V_per_m2": 1.41, "asymmetry": 0.54, "isotope": "73Ge", "quadrupole_coupling_size_MHz": 6.66, "highest_NQR_line_MHz": 1.08}, "Ge2": {"Vzz_1e21_V_per_m2": 0.17, "asymmetry": 0.1, "isotope": "73Ge", "quadrupole_coupling_size_MHz": 0.789, "highest_NQR_line_MHz": 0.131}}}, "structure": {"cell": {"a": 4.751, "b": 4.755, "c": 9.487}, "sites": [["V", "2m", 0, 0.2506, 0], ["V", "2n", 0, 0.2496, 0.5], ["V", "2s", 0.5, 0, 0.1202], ["V", "2s", 0.5, 0, 0.3698], ["V", "4x", 0.248, 0.5, 0.2525], ["Pd", "1f", 0.5, 0.5, 0], ["Ge", "1h", 0.5, 0.5, 0.5], ["Ge", "2q", 0, 0, 0.2517]], "relaxed_in": "r²SCAN", "starting_structure": "a calculated one from the Alexandria database"}, "ground_state": {"method": "r²SCAN", "program": "our DFT code", "energy_above_hull_meV_per_atom": 11, "magnetic_order": "antiferromagnetic", "kind_of_order_is_decided_in_this_method": false}, "notes_on_the_results": {"notes": ["By Löwdin's projections, V1's d orbitals hold 4.00 electrons, and dxy + dx²−y² − (dxz + dyz)/2 − dz² is +0.13, with z along the axis of Vzz; V2's d orbitals hold 4.05 electrons, and dxy + dx²−y² − (dxz + dyz)/2 − dz² is +0.05, with z along the axis of Vzz; V3's d orbitals hold 4.04 electrons, and dxy + dx²−y² − (dxz + dyz)/2 − dz² is −0.27, with z along the axis of Vzz. These counts move charge from anions to cations, so they compare only between sites with like neighbours, and to about 0.03 electron. A positive imbalance makes Vzz more positive, but uneven p orbitals, which aren't counted, often outweigh it.", "At Pd, Ge1 and Ge2, a coarser mesh of k-points may change the gradient by up to a quarter, or by 0.04 × 10²¹ V/m² where it is small.", "Where the asymmetry is near 1, Vzz's sign and axis say little.", "The remaining notes are on the crystal's structure and ground state.", "The magnetic order is undecided, since the lowest states are too close to rank with confidence. DFT often gives a metal weak moments that the real one lacks, so this one's may not be real."]}, "run_times": {"this_property": ["Our DFT code, r²SCAN single point with electric field gradients, 2 runs (32 atoms, spin-polarised): 2.5 min (224 k-points) and 2.9 min (140 k-points) on 16 vCPUs.", "Our DFT code, r²SCAN single point (32 atoms, 224 k-points, spin-polarised): 4.8 min on 16 vCPUs (Intel Xeon).", "Together these used 2.7 vCPU-hours."]}}